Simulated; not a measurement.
{"formula": "NaAlAsH", "space_group": "P6_3mc", "property": "refractive index and optical absorption", "method": {"name": "r²SCAN by independent particles, moved to HSE06's gap, without excitons, local fields, phonons or spin–orbit coupling", "program": "dft", "known_error": "In our tests on 54 crystals with direct gaps over 1.2 eV, it missed the refractive index measured below the gap by 3% on average, while Abbe numbers were about a quarter too high, and absorption near the edge was often only half the measured."}, "notes": ["The onsets share the error of HSE06's gap. In our tests on 150 semiconductors to which it gave 1 to 4 eV, HSE06 missed the measured gap by 0.3 eV on average, and was up to about 1 eV too narrow in ionic ones.", "The remaining notes are on the crystal's structure and ground state.", "The gap in r²SCAN is typically 20 to 30% too narrow, by our tests."], "caution": "Some of these results are doubtful; see the notes after them.", "values": {"refractive_index_at_long_wavelengths": 2.42, "electronic_permittivity": 5.86, "refractive_index_at_589_nm": 2.61, "refractive_index_at_589_nm_by_polarisation": {"across c": 2.73, "along c": 2.35}, "birefringence_at_long_wavelengths": 0.301, "birefringence_at_589_nm": 0.383, "abbe_number": 10, "onset_of_direct_absorption_at_1_per_μm_eV": 3.39, "onset_above_band_gap_eV": 0.6, "onset_of_direct_absorption_at_10_per_μm_eV": 3.73, "direct_absorption_at_589_nm_per_μm": 0, "efficiency_of_an_ideal_solar_cell_0.5_μm_thick_by_direct_absorption_percent": 1.4}, "structure": {"cell": {"a": 3.984, "c": 10.814}, "sites": [["Na", "2b", "1/3", "2/3", 0], ["Al", "2a", 0, 0, 0.2312], ["As", "2b", "1/3", "2/3", 0.3082], ["H", "2a", 0, 0, 0.0779]], "relaxed_in": "r²SCAN", "starting_structure": "a calculated one from the Alexandria database"}, "ground_state": {"method": "r²SCAN", "program": "dft", "energy_above_hull_meV_per_atom": 0, "magnetic_order": "none"}, "notes_on_the_results": {"notes": ["Every transition is moved up by 0.25 eV, which makes the least direct gap 3.39 eV, as in HSE06. The band gap in HSE06 is 2.79 eV, and without phonons nothing is absorbed between the two.", "The transition across r²SCAN's least direct gap, at Γ, is allowed: its Kane energy 2|p|²/m is 13.65 eV, as a mean over polarisations (20 across c and 0.00 along c). That is summed over the 4 transitions within about 0.03 eV of the lowest. Another strong transition lies only 0.05 eV higher, and isn't counted.", "The polarisations' onsets lie close together: their spread, from where one reaches 1 per μm to where all do, is 0.01 eV.", "Up to 10 eV, the mean ε₂, smoothed by 0.1 eV, has peaks of 18 at 4.6 eV and 8.9 at 6.7 eV.", "Sunlight (AM1.5G) offers 3.2 mA/cm² above the band gap of 2.79 eV, of which a film 500 nm thick on a mirror, with no reflection at its front, absorbs 0.6 by direct transitions. With only the radiative loss of a perfect absorber with that gap, a film's efficiency would be 1.4%. With so indirect a gap a real film also absorbs with a phonon's help, as silicon does, and could be far more efficient.", "Spin–orbit coupling, which is left out, narrows the band gap by 0.09 eV, and may move the onsets by as much."]}, "run_times": {"this_property": ["HSE06 single point with band energies (8 atoms, 108 k-points, bands at 2 k-points): 20 s on 16 vCPUs (Intel Xeon).", "r²SCAN single point with independent-particle optics (8 atoms, 147 k-points, 58 bands, k·p interpolation between the k-points): 27 s on 4 vCPUs (Intel Xeon).", "r²SCAN single point with independent-particle optics (8 atoms, 147 k-points, 1 k-point for the optics, 15 empty bands): 5 s on 4 vCPUs (AMD EPYC).", "Together these used 7.5 vCPU-minutes."]}}